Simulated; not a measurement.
{"formula": "VS2", "space_group": "P-3m1", "property": "core-level shift in X-ray photoemission", "of": {"line": "V 2p", "reference": "vanadium, in space group 229"}, "method": {"name": "r²SCAN without spin–orbit coupling, with a core electron lifted to the Fermi level on one atom in a supercell of 54 atoms, and the valence electrons relaxed (ΔSCF). Our own script subtracts the reference crystal's result", "program": "VASP 6.6.1", "known_error": "Our only tests on magnets were ten lines of Fe, Co, Ni, NiO, Co₃Sn₂S₂, CuBi₂O₄ and VN (to which r²SCAN gives moments), of which divalent Cu's lay 1.5 eV below the measured one, and the others from 0.7 below to 0.4 above, while in ionic oxides without moments most lines were about 1 eV too high."}, "notes": ["A positive shift is a higher binding energy than the reference's. The initial-state part is from the level's depth in the ground state, and the screening part is positive where the hole is screened less well than in the reference. Satellites, vibrations and surfaces are left out.", "The level's depth is from the crystal's own cell, and the screening part from two runs of the supercell with the same settings, with the hole and without. There the hole's atom is a species of its own, and the others may have softer PAW files.", "The reference was calculated at its measured structure.", "The remaining notes are on the crystal's structure and ground state.", "A real form can lie above another if it is made at high pressure or temperature. DFT can also misrank two forms, as r²SCAN puts rutile above anatase, and hcp Co above bcc.", "r²SCAN+rVV10 can give a metal moments that are too large, or that the real one lacks, and can choose the wrong order."], "caution": "The crystal's structure or ground state is in some doubt; see the notes after the results.", "values": {"binding_energy_from_the_fermi_level_eV": 512.45, "binding_energy_shift_eV": 0.35, "initial_state_part_eV": 1.32, "screening_part_eV": -0.97, "counted_from": "the Fermi level", "reference_counted_from": "the Fermi level"}, "structure": {"cell": {"a": 3.257, "c": 5.747}, "sites": [["V", "1a", 0, 0, 0], ["S", "2d", "1/3", "2/3", 0.2472]], "relaxed_in": "r²SCAN+rVV10", "starting_structure": "a calculated one from the Materials Project"}, "ground_state": {"method": "r²SCAN+rVV10", "program": "our DFT code", "energy_above_hull_meV_per_atom": 27, "magnetic_order": "ferromagnetic", "kind_of_order_is_decided_in_this_method": false}, "notes_on_the_results": {"notes": ["The spins were started in the crystal's ferromagnetic order. The reference, vanadium, is calculated with no moments allowed, so any shift includes what the moments themselves do. The calculated moment on V, if it is real, would split the line into a multiplet. That is left out, since the level is averaged over both spins, so a spectrum's tallest peak may lie elsewhere. The hole changes its atom's valence moment from 1.1 to 2.6 μB. A real line then has satellites, and this is the energy of its best screened part.", "The remaining notes are on the crystal's structure and ground state.", "Another structure of this formula, one from the Materials Project in space group P6_3/mmc, lies 13 meV per atom below the crystal.", "The magnetic order is undecided, since the lowest states are too close to rank with confidence.", "The V ions lie on a symmetry axis and, by a rough count from the net moment, may have their d level partly filled, and no run started from a Jahn–Teller distortion that alternates from ion to ion. So r²SCAN+rVV10 could have missed a gap that needs such a distortion, or an order of the orbitals or charges.", "The ground state's bands, in r²SCAN+rVV10, touch or overlap only slightly, and that functional can close a real gap."]}, "run_times": {"this_property": ["VASP, r²SCAN ground state with its core levels, 2 runs: 14 s (1 atom, 25×25×25 k-mesh) and 95 s (3 atoms, 4,356 k-points, spin-polarised) on 16 vCPUs (AMD EPYC).", "VASP, r²SCAN ΔSCF core-level binding energy from a ground state and a core-hole run, 2 runs: 2.9 min (27 atoms, 4×4×4 k-mesh) and 96 min (54 atoms, 36 k-points, spin-polarised) on 16 vCPUs (AMD EPYC).", "Together these used 27 vCPU-hours.", "Its runs, timed or not, include those on its reference."]}}